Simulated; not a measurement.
{"formula": "Ba2Cu3O4Cl2", "space_group": "I4/mmm", "property": "sound speeds, the Debye temperature, and rough estimates of the thermal conductivity", "method": {"name": "Christoffel's equation for sound, starting from the crystal as relaxed in BLYP", "program": "dft", "in_general": "The elastic constants, from strained cells in the ground state's own method, give the speeds and the Debye temperature. Cahill's model gives the conductivity of a glass, and Slack's formula a rough one for the crystal, with no scattering calculated and the anharmonicity guessed from Poisson's ratio. In our test on 51 measured crystals, with r²SCAN's elastic constants, Slack's was typically off by a factor of 2.6, either way. The ground state's own program gives the stresses. Our own scripts fit the elastic constants to them, and apply the published formulas.", "caveats": ["The ground state's runs didn't search the filling of the open d or f shell, so a state of lower energy, perhaps with a gap, may have been missed."]}, "values": {"longitudinal_sound_speed_of_a_polycrystal_in_km/s": null, "shear_sound_speed_of_a_polycrystal_in_km/s": null, "Debye_mean_of_the_sound_speeds_in_km/s": null, "highest_sound_speed_in_any_direction_in_km/s": null, "lowest_sound_speed_in_any_direction_in_km/s": null, "acoustic_impedance_of_a_polycrystal_in_MRayl": null, "Debye_temperature_from_the_elastic_constants_in_K": null, "least_lattice_thermal_conductivity_at_300_K_by_Cahill's_model_in_W/(m_K)": null, "lattice_thermal_conductivity_at_300_K_by_Slack's_formula_in_W/(m_K)": null}, "structure": {"cell": {"a": 5.605, "c": 14.899}, "sites": [["Ba", "4e", 0, 0, 0.3636], ["Cu", "2a", 0, 0, 0], ["Cu", "4c", 0, 0.5, 0], ["O", "8h", 0.2452, 0.2452, 0], ["Cl", "4d", 0, 0.5, 0.25]], "relaxed_in": "BLYP", "starting_structure": "a measured one from the Crystallography Open Database"}, "notes_on_the_results": {"notes": ["Sound, from the elastic constants by the DFT code's BLYP: not settled. A strained cell lies 0.5 meV per atom lower than it would if its stress were linear in the strain, so the stresses give no reliable elastic constants. That can happen where a strain lets an open shell's orbitals or spins settle into another state, or where the crystal is near an instability."]}, "run_times": {"this_calculation": ["BLYP relaxation in a fixed cell for the elastic constants, 5 runs (11 atoms, 12×12×12 k-mesh, spin-polarised, 5 steps): 82 s to 7.0 min each on 16 vCPUs (AMD EPYC), summing to 22 min."]}}